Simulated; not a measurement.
{"formula": "Ba6PS4", "space_group": "Cmcm", "property": "plasma frequency and Fermi velocity", "method": {"name": "r²SCAN+rVV10", "program": "The DFT code and BoltzTraP2 26.3.1", "known_error": "In our tests on 28 metals, its plasma frequencies missed the measured ones by 13% in the median and were mostly too high, most of all in the magnets Fe and FeSn, at 1.7 and 2.6 times the measured."}, "notes": ["BoltzTraP2 interpolated the bands from 170 irreducible k-points. The sums over the Fermi surface are at 300 K, without spin–orbit coupling. The plasma frequency is Drude's, unscreened. All electrons are taken to have one mean free path λ, which isn't calculated. Correlations that make electrons heavier are left out.", "These are the figures of the magnetic order that is given, and can change much with that order.", "The remaining notes are on the crystal's structure and ground state.", "r²SCAN+rVV10 can give a metal moments that are too large, or that the real one lacks, and can choose the wrong order."], "caution": "The crystal's structure or ground state is in some doubt; see the notes after the results.", "structure": {"cell": {"a": 4.518, "b": 14.787, "c": 22.697}, "sites": [["Ba", "4a", 0, 0, 0], ["Ba", "4c", 0, 0.1835, 0.25], ["Ba", "8f", 0, 0.2751, 0.5852], ["Ba", "8f", 0, 0.4499, 0.1678], ["P", "4c", 0, 0.842, 0.25], ["S", "8f", 0, 0.091, 0.1253], ["S", "8f", 0, 0.3615, 0.0424]], "relaxed_in": "r²SCAN+rVV10", "starting_structure": "a calculated one from the Alexandria database"}, "values": {"plasma_frequency_eV": 0.67, "rms_fermi_velocity_1e5_m_per_s": 1.9, "resistivity_times_mean_free_path_1e-16_ohm_m2": 236, "lowest_plasma_frequency_eV": 0.57, "highest_plasma_frequency_eV": 0.76, "resistivity_times_mean_free_path_along_best_axis_1e-16_ohm_m2": 179, "resistivity_times_mean_free_path_along_worst_axis_1e-16_ohm_m2": 322, "spin_polarisation_of_current_percent": 9}, "ground_state": {"method": "r²SCAN+rVV10", "program": "dft", "energy_above_hull_meV_per_atom": 46, "magnetic_order": "ferromagnetic", "kind_of_order_is_decided_in_this_method": false}, "notes_on_the_results": {"notes": ["The plasma frequency is 0.76 eV along c, 0.67 along a and 0.57 along b, with a root mean square of 0.67.", "The resistivity times λ is 179 × 10⁻¹⁶ Ω m² along c, 248 along a and 322 along b, with a harmonic mean of 236.", "The mean plasma frequency is 0.49 eV for the majority spin and 0.45 eV for the minority spin, which add in squares. In these sums the two spins have 0.11 and 0.05 states per eV and atom, with root-mean-square velocities of 1.71 and 2.23 × 10⁵ m/s. With one relaxation time, the current's spin polarisation is 9%, in favour of the majority spin.", "The remaining notes are on the crystal's structure and ground state.", "The magnetic order is undecided, since a rougher run with opposed spins, which are slight within the atomic spheres, ended near or below parallel spins and wasn't followed up.", "The ground state's Fermi level lies about 0.3 eV above a gap of about 1.0 eV, with 2 electrons between them for every 22 atoms."]}, "run_times": {"this_property": ["r²SCAN+rVV10 single point with band energies, 5 runs (22 atoms, 225 k-points, spin-polarised): from 57 s (bands at 32 k-points) to 3.2 min (bands at 320 k-points) on 16 vCPUs (AMD EPYC), summing to 9.7 min.", "BoltzTraP2, band interpolation and Boltzmann transport, 3 runs (22 atoms, 10 bands): from 2 s (32 irreducible k-points) to 3 s (170 irreducible k-points) on 4 vCPUs (AMD EPYC), summing to 8 s.", "Together these used 2.6 vCPU-hours."]}}